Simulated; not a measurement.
{"what": "The passage of one Fe atom through monolayer 1H-MoTe₂ with no defect.", "series": ["Metals through monolayer 1H-MoTe₂ with no defect (the metal changes)", "Fe through openings in monolayer 1H-MoTe₂ (the opening changes)", "Fe through sheets with no defect (the sheet changes)"], "method": "Plane-wave PAW DFT in our DFT code, with a smooth cutoff about 510 eV, Gaussian smearing of 0.01 eV, a dipole correction and a search for lower electronic states at each minimum and top. Structures, and every value that names no other method, are from r²SCAN+rVV10 on Γ alone, at its own lattice constant. The values of HSE06+rVV10, rev-vdW-DF2, RPBE are single points at those structures, and not their own minima or saddles. HSE06's rVV10 has our DFT code's own fitted damping. RPBE has no dispersion. Each value under energies includes the change that r²SCAN+rVV10 gave on a Γ-centred 3×3 k-mesh. The periodic cell is neutral, with one guest, and the sheet free-standing, with no substrate, metal film or field. Energies are static, with no zero-point or thermal terms, and with collinear spin and no spin–orbit coupling.", "search": "The learned potential PET-MAD-S 1.6 proposed the structures: it dropped the atom on up to ten spots of each face (or of one, where they're alike) and put it at 16 random places in the sheet, all within 2.6 Å of the cell's middle. The minima and tops given here were then relaxed in r²SCAN+rVV10, with every atom free and the cell fixed, the tops by a climbing elastic band. The atom was also dropped on any of the usual sites that those lacked in r²SCAN+rVV10 itself. The path is the lowest over all those hops, which may be joined through copies by symmetry. Hops that looked far lower than the highest weren't climbed. No path was tried on which the atom stays behind in place of one of the sheet's, so a lower route may exist.", "lab_check": "The barriers are unchecked, as we found no measured one for a metal's passage through a known opening. Against related measurements, mostly on supported sheets or bulk crystals, r²SCAN+rVV10 missed two of our marks. Taking a top under the free atom's energy plus 0.3 eV as passable, it gave 4 of 5 reported outcomes (3 of them inferred with DFT's help), but not the only one that was blocked, Au at bilayer silica. For K on graphene it gave a binding 46% (0.46 eV) stronger, and a height just over 7% lower, than those on graphite, against marks of 25% and 7%. It met our marks on 6 bond lengths in graphene's holes (1.2% off on average; 4 are EXAFS fits of N-doped carbon powders) and on adatoms' sites and magnetism (5 of 6 right, but not Co's site).", "known_errors": "The search can miss a lower path or minimum. A second one, with other random starts and twice the effort, moved 5 of 58 random cases' barriers by over 0.1 eV: one down by 0.4 eV (53%), and four up by 8 to 14%. Another learned potential led DFT to a barrier over 0.1 eV lower in 2 of 27 (by 4 to 5%), and to such a deeper minimum in 1 of 28 (by 7% of its binding). Cells about twice as large moved 10 barriers by 0.05 eV on average (1.5% of their mean, but 45% of the smallest), and their binding energies by up to 7%, though the cases that depend most on the k-mesh weren't among them. In 4 cases VASP, on the same structures, differed by up to 0.02 eV in the barrier (at most 8%) and up to 0.13 eV in the binding energy (29% of that one).", "definitions": "A minimum counts if the guest has pulled none of the sheet's atoms from its place, or else only where no other was found. A landing is the lowest such one that an atom dropped from that side relaxed into, which can lie within the sheet, or at which the proposed paths stopped at over 2.3 Å from the middle on that side, if the way from there has the same top. A barrier is the path's top over that landing, so it leaves out the energy to get away again afterwards. The binding energy is the free atom's and the empty sheet's, less that of the deepest minimum that counts, which needn't lie on the path. A height is over the sheet's middle plane, as that lies about the atom. The solid metal is bcc Fe.", "empty_sheet": {"cell": "Mo21Te42", "unstrained_lattice_constant_A": 3.54, "faces_are_alike": true, "widest_straight_channel_radius_to_the_nuclei_A": 2.04, "cell_moment_muB": {"r²SCAN+rVV10": 0.0, "HSE06+rVV10": 0.0, "rev-vdW-DF2": 0.0, "RPBE": 0.0}, "highest_filled_and_lowest_empty_level_from_the_upper_vacuum_eV": {"r²SCAN+rVV10": [-5.07, -3.9], "HSE06+rVV10": [-5.31, -3.77]}}, "free_atom_moment_muB": {"r²SCAN+rVV10": 4.0, "HSE06+rVV10": 4.0, "rev-vdW-DF2": 4.0, "RPBE": 4.0}, "outcome": "A trap lies on the path, out of which the atom has to climb about 2.6 eV in r²SCAN+rVV10, more than the barrier from above. In r²SCAN+rVV10 the cell's moment is 4 μB at the upper landing and 2 at the top, so the barrier assumes that the spin changes freely on the way.", "energies": {"barrier_from_above_eV": {"r²SCAN+rVV10": 0.76, "HSE06+rVV10": 0.45, "rev-vdW-DF2": 0.81, "RPBE": 0.8}, "binding_energy_eV": {"r²SCAN+rVV10": 3.47, "HSE06+rVV10": 2.69, "rev-vdW-DF2": 3.73, "RPBE": 2.83}, "top_over_the_free_atom_eV": {"r²SCAN+rVV10": -0.78, "HSE06+rVV10": -0.68, "rev-vdW-DF2": -0.67, "RPBE": -0.19}, "top_over_the_deepest_minimum_eV": {"r²SCAN+rVV10": 2.69, "HSE06+rVV10": 2.01, "rev-vdW-DF2": 3.05, "RPBE": 2.64}, "deepest_minimum_over_the_solid_metal_eV": {"r²SCAN+rVV10": 1.41}, "top_over_the_solid_metal_eV": {"r²SCAN+rVV10": 4.11}}, "agreement": {"barrier_from_above": "The 4 functionals span 0.36 eV (47% of r²SCAN+rVV10's value), and agree on the sign.", "binding_energy": "The 4 functionals span 1.04 eV (30% of r²SCAN+rVV10's value), and agree on the sign.", "top_over_the_free_atom": "The 4 functionals span 0.59 eV (76% of r²SCAN+rVV10's value), and agree on the sign."}, "landing_from_above": {"height_A": 3.29, "nearest_neighbours_A": {"Te": [2.58, 2.58, 2.58]}, "guest_hirshfeld_moment_muB": 3.25, "guest_bader_charge_e": 0.35, "largest_move_of_a_sheet_atom_A": 0.05, "cell_moment_muB": {"r²SCAN+rVV10": 4.0, "HSE06+rVV10": 4.0, "rev-vdW-DF2": 4.0, "RPBE": 4.0}, "highest_filled_and_lowest_empty_level_from_the_upper_vacuum_eV": {"r²SCAN+rVV10": [-4.14, -3.82], "HSE06+rVV10": [-4.18, -3.6]}}, "deepest_minimum": {"height_A": -0.0, "nearest_neighbours_A": {"Mo": [2.38, 2.38, 2.38], "Te": [2.69, 2.69, 2.69, 2.69, 2.69, 2.69]}, "guest_hirshfeld_moment_muB": 2.0, "guest_bader_charge_e": 0.18, "largest_move_of_a_sheet_atom_A": 0.34, "cell_moment_muB": {"r²SCAN+rVV10": 2.0, "HSE06+rVV10": 2.0, "rev-vdW-DF2": 2.0, "RPBE": 2.0}, "highest_filled_and_lowest_empty_level_from_the_upper_vacuum_eV": {"r²SCAN+rVV10": [-4.38, -4.01], "HSE06+rVV10": [-4.77, -3.95]}}, "top_of_the_path": {"height_A": 3.49, "nearest_neighbours_A": {"Te": [2.53, 2.54]}, "guest_hirshfeld_moment_muB": 2.95, "guest_bader_charge_e": 0.5, "largest_move_of_a_sheet_atom_A": 0.19, "cell_moment_muB": {"r²SCAN+rVV10": 2.0, "HSE06+rVV10": 4.0, "rev-vdW-DF2": 4.0, "RPBE": 4.0}, "highest_filled_and_lowest_empty_level_from_the_upper_vacuum_eV": {"r²SCAN+rVV10": [-4.03, -3.77], "HSE06+rVV10": [-4.42, -3.59]}, "energy_of_bending_the_sheet_alone_eV": 0.36}, "path": {"about": "From above to below, in r²SCAN+rVV10, without the finer mesh. Energies count from the landing from above, and the images' include the smearing's entropy.", "steps": [{"minimum_eV": 0.0, "height_A": 3.29, "nearest_neighbours_A": {"Te": [2.58, 2.58, 2.58]}}, {"hop": "climbed", "top_eV": 0.74, "images_height_A": [3.29, 3.47, 3.49, 3.07, 2.34, 1.23, 0.55, -0.0], "images_eV": [0.0, 0.27, 0.74, 0.56, 0.4, -0.55, -1.6, -1.91], "images_cell_moment_muB": [4.0, 4.0, 2.0, 2.0, 2.0, 2.0, 2.0, 2.0]}, {"minimum_eV": -1.91, "height_A": -0.0, "nearest_neighbours_A": {"Mo": [2.38, 2.38, 2.38], "Te": [2.69, 2.69, 2.69, 2.69, 2.69, 2.69]}}, {"hop": "a copy of another by symmetry", "top_eV": 0.74, "images_height_A": [0.0, -0.55, -1.23, -2.34, -3.07, -3.49, -3.47, -3.29], "images_eV": [-1.91, -1.6, -0.55, 0.4, 0.56, 0.74, 0.27, 0.0], "images_cell_moment_muB": [2.0, 2.0, 2.0, 2.0, 2.0, 2.0, 4.0, 4.0]}, {"minimum_eV": 0.0, "height_A": -3.29, "nearest_neighbours_A": {"Te": [2.58, 2.58, 2.58]}}]}, "structures": {"about": "Cartesian positions in Å, from r²SCAN+rVV10, of the guest and of 24 of the sheet's atoms about its way.", "cell": [[15.928, 3.065, 0.0], [-10.619, 12.261, 0.0], [0.0, 0.0, 18.0]], "empty": ["Mo 0.00 2.04 0.00", "Te 1.77 1.02 1.80", "Te 1.77 1.02 -1.80", "Mo -1.77 5.11 0.00", "Te 0.00 4.09 1.80", "Te 0.00 4.09 -1.80", "Mo 3.54 2.04 0.00", "Mo 1.77 5.11 0.00", "Te 3.54 4.09 1.80", "Te 3.54 4.09 -1.80", "Te -3.54 -2.04 1.80", "Te -3.54 -2.04 -1.80", "Mo 0.00 -4.09 0.00", "Mo -1.77 -1.02 0.00", "Te 0.00 -2.04 1.80", "Te 0.00 -2.04 -1.80", "Mo -3.54 2.04 0.00", "Te -1.77 1.02 1.80", "Te -1.77 1.02 -1.80", "Te -3.54 4.09 1.80", "Te -3.54 4.09 -1.80", "Mo 1.77 -1.02 0.00", "Te 3.54 -2.04 1.80", "Te 3.54 -2.04 -1.80"], "landing_from_above": ["Fe 0.00 2.04 3.31", "Mo 0.00 2.04 0.02", "Te 1.82 1.00 1.80", "Te 1.77 1.02 -1.77", "Mo -1.81 5.12 0.00", "Te 0.00 4.14 1.80", "Te 0.00 4.08 -1.77", "Mo 3.56 2.07 0.00", "Mo 1.80 5.12 0.00", "Te 3.56 4.10 1.81", "Te 3.54 4.09 -1.81", "Te -3.55 -2.06 1.80", "Te -3.54 -2.05 -1.80", "Mo 0.00 -4.08 0.00", "Mo -1.76 -1.06 0.00", "Te 0.00 -2.06 1.81", "Te 0.00 -2.05 -1.81", "Mo -3.56 2.07 0.00", "Te -1.82 1.00 1.80", "Te -1.77 1.02 -1.77", "Te -3.56 4.10 1.81", "Te -3.54 4.09 -1.81", "Mo 1.76 -1.05 0.00", "Te 3.55 -2.06 1.79", "Te 3.54 -2.04 -1.80"], "deepest_minimum": ["Fe 0.00 0.00 0.00", "Mo -0.01 2.38 0.00", "Te 1.78 1.04 1.73", "Te 1.78 1.04 -1.73", "Mo -1.74 5.14 0.00", "Te 0.00 4.23 1.90", "Te 0.00 4.23 -1.90", "Mo 3.59 2.08 0.00", "Mo 1.74 5.15 0.00", "Te 3.53 4.11 1.80", "Te 3.53 4.11 -1.80", "Te -3.67 -2.11 1.90", "Te -3.67 -2.11 -1.90", "Mo 0.01 -4.14 0.00", "Mo -2.06 -1.20 0.00", "Te 0.01 -2.06 1.73", "Te 0.01 -2.06 -1.73", "Mo -3.59 2.07 0.00", "Te -1.79 1.02 1.73", "Te -1.79 1.02 -1.73", "Te -3.52 4.09 1.80", "Te -3.52 4.09 -1.80", "Mo 2.07 -1.19 0.00", "Te 3.67 -2.12 1.90", "Te 3.67 -2.12 -1.90"], "top_of_the_path": ["Fe -0.01 0.72 3.47", "Mo 0.02 2.23 -0.02", "Te 1.78 0.98 1.69", "Te 1.77 1.01 -1.75", "Mo -1.75 5.11 0.01", "Te 0.00 4.15 1.86", "Te 0.00 4.17 -1.86", "Mo 3.59 2.06 0.01", "Mo 1.75 5.13 0.01", "Te 3.54 4.11 1.80", "Te 3.53 4.10 -1.78", "Te -3.56 -2.07 1.82", "Te -3.57 -2.08 -1.84", "Mo 0.00 -4.08 0.02", "Mo -1.80 -1.18 -0.02", "Te 0.01 -2.03 1.82", "Te 0.01 -2.08 -1.83", "Mo -3.60 2.06 0.01", "Te -1.76 0.97 1.66", "Te -1.75 1.00 -1.73", "Te -3.53 4.09 1.81", "Te -3.53 4.09 -1.79", "Mo 1.79 -1.14 -0.02", "Te 3.56 -2.06 1.81", "Te 3.57 -2.07 -1.82"]}, "run_times": ["relaxation with r²SCAN+rVV10 in our DFT code (3 atoms): 9 s on 8 vCPUs (AMD EPYC).", "starting structures, relaxed by the learned potential PET-MAD-S 1.6 (63 atoms): 33 s on 4 vCPUs (AMD EPYC).", "r²SCAN+rVV10 relaxations in our DFT code, with searches for lower electronic states, 7 runs (63 to 64 atoms): 117 to 760 s each on 16 vCPUs (AMD EPYC).", "a search for resting places and paths, by the learned potential PET-MAD-S 1.6 (64 atoms): 209 s on 8 vCPUs (AMD EPYC).", "r²SCAN+rVV10 climbing elastic band in our DFT code, with a search for lower electronic states at its top (64 atoms): 3,796 s on 16 vCPUs (AMD EPYC).", "single points in our DFT code, with searches for lower electronic states, by r²SCAN+rVV10, rev-vdW-DF2, RPBE, 5 runs (1 to 64 atoms): 396 to 1,130 s each on 16 vCPUs (AMD EPYC).", "HSE06+rVV10 single point in our DFT code, started from r²SCAN+rVV10's, with searches for lower electronic states, 5 runs (1 to 64 atoms): 28 to 165 s each on one H200.", "single points in our DFT code, with searches for lower electronic states, by r²SCAN+rVV10 (63 atoms): 368 s on 16 vCPUs (Intel Xeon).", "r²SCAN+rVV10 relaxation of the solid metal in our DFT code (1 atoms): 9 s on 8 vCPUs (AMD EPYC)."]}